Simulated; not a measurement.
{"formula": "Ba2Ca(PO4)2", "space_group": "C2/m", "property": "Seebeck coefficient against doping and temperature", "of": {"carriers": "electrons"}, "method": {"name": "Boltzmann equation at a constant relaxation time, on r²SCAN's bands with spin–orbit coupling", "program": "The DFT code and BoltzTraP2 26.3.1", "known_error": "In our only tests with gaps over 1 eV in r²SCAN, on three oxides and TiCoSb, whose gaps reach 2.2 eV, it fell short of all 14 measured coefficients, typically by a third."}, "notes": ["BoltzTraP2 interpolated the bands from 104 k-points that symmetry leaves distinct, and misses further points near the edges by about 1 meV.", "Each mass is that of one parabolic band with as many electrons and the same conductivity or Seebeck coefficient.", "The values without an axis are for grains of all orientations side by side. In so low a symmetry the axes are the conductivity's principal ones, which are found anew at each doping and temperature.", "While one sign of carrier conducts, the coefficient depends on how the relaxation time changes with energy, and not on its length. The second set of values has scattering in proportion to the density of states, which in doped crystals missed measurements by more, nearly always falling short, and sometimes had the wrong sign.", "The highest power factor is sought among the dopings of 10¹⁷ to 10²¹ per cm³ that give the coefficient the carriers' own sign, and leave the Fermi level within 0.5 eV of the gap.", "Doping only moves the Fermi level in the static crystal's bands, which is crude at 10²¹ per cm³. Phonon drag and polarons are left out, and whether the crystal can be so doped or so heated isn't calculated.", "The remaining notes are on the crystal's structure and ground state.", "The gap in r²SCAN is typically 20 to 30% too narrow, by our tests."], "values": {"net_doping_per_cm3": [1e+18, 1e+19, 1e+20, 1e+21], "seebeck_coefficient_microvolt_per_K": {"300 K": [-447, -253, -93, -24], "600 K": [-538, -342, -159, -47], "900 K": [-594, -396, -207, -70]}, "seebeck_coefficient_with_scattering_by_density_of_states_microvolt_per_K": {"300 K": [-395, -206, -60, 4], "600 K": [-485, -289, -112, -1], "900 K": [-535, -338, -150, -12]}, "seebeck_coefficient_by_axis_microvolt_per_K": {"best conducting": {"300 K": [-448, -255, -95, -31], "600 K": [-543, -346, -165, -63], "900 K": [-603, -406, -218, -91]}, "second": {"300 K": [-447, -253, -93, -24], "600 K": [-539, -342, -160, -46], "900 K": [-594, -396, -207, -65]}, "third": {"300 K": [-444, -251, -89, -6], "600 K": [-531, -335, -151, -13], "900 K": [-579, -381, -190, -23]}}, "conductivity_over_relaxation_time_1e18_per_ohm_m_s": {"300 K": [0.039, 0.39, 3.7, 27], "600 K": [0.037, 0.37, 3.6, 26], "900 K": [0.035, 0.35, 3.3, 25]}, "conductivity_over_relaxation_time_by_axis_1e18_per_ohm_m_s": {"best conducting": {"300 K": [0.043, 0.43, 4.2, 35], "600 K": [0.042, 0.42, 4.1, 35], "900 K": [0.04, 0.4, 3.9, 35]}, "second": {"300 K": [0.042, 0.42, 4.0, 29], "600 K": [0.04, 0.39, 3.8, 28], "900 K": [0.037, 0.37, 3.6, 26]}, "third": {"300 K": [0.033, 0.33, 3.1, 16], "600 K": [0.03, 0.3, 2.8, 15], "900 K": [0.027, 0.27, 2.5, 13]}}, "fermi_level_above_the_conduction_band_bottom_eV": {"300 K": [-0.07, 0.0, 0.1, 0.42], "600 K": [-0.19, -0.07, 0.08, 0.41], "900 K": [-0.34, -0.16, 0.04, 0.39]}, "conductivity_mass_in_electron_masses": {"300 K": [0.72, 0.72, 0.75, 1.1], "600 K": [0.76, 0.76, 0.79, 1.1], "900 K": [0.81, 0.81, 0.84, 1.1]}, "seebeck_mass_in_electron_masses": {"300 K": [0.7, 0.7, 0.71, 0.79], "600 K": [0.71, 0.71, 0.72, 0.8], "900 K": [0.72, 0.72, 0.73, 0.8]}, "highest_power_factor_over_relaxation_time_1e10_W_per_m_K2_s": {"300 K": 3.4, "600 K": 9.2, "900 K": 16}, "doping_at_that_power_factor_per_cm3": {"300 K": 5e+19, "600 K": 1e+20, "900 K": 2e+20}, "seebeck_coefficient_at_that_power_factor_microvolt_per_K": {"300 K": -131, "600 K": -139, "900 K": -144}, "gap_of_these_bands_eV": 4.47}, "structure": {"cell": {"a": 12.39, "b": 5.45, "c": 6.821, "beta": 104.79}, "sites": [["Ba", "4i", 0.3267, 0, 0.287], ["Ca", "2a", 0, 0, 0], ["P", "4i", 0.3517, 0, 0.7916], ["O", "4i", 0.2373, 0, 0.6348], ["O", "4i", 0.4473, 0, 0.6856], ["O", "8j", 0.141, 0.2702, 0.0716]], "relaxed_in": "r²SCAN", "starting_structure": "a calculated one, made by putting other elements into a structure from the Materials Project or the Crystallography Open Database and relaxing it with the learned potential PET-OMat"}, "ground_state": {"method": "r²SCAN", "program": "dft", "energy_above_hull_meV_per_atom": 60, "magnetic_order": "none"}, "notes_on_the_results": {"notes": ["The bands have a gap of 4.47 eV, against a gap of 4.47 eV without spin–orbit coupling.", "Within 0.3 eV of their bottom, the conduction bands have minima at Γ (one valley)."]}, "run_times": {"this_property": ["r²SCAN+SOC single point with band energies, 3 runs (13 atoms, 48 k-points): from 13 s (bands at 5 k-points) to 40 s (bands at 82 k-points) on 16 vCPUs (Intel Xeon), summing to 77 s.", "BoltzTraP2, band interpolation and Boltzmann transport (13 atoms, 8 bands, 104 irreducible k-points): 5 s on 4 vCPUs (AMD EPYC).", "BoltzTraP2, band interpolation and search for valleys (13 atoms, 8 bands, 104 irreducible k-points): 3 s on 4 vCPUs (AMD EPYC).", "Together these used 21 vCPU-minutes."]}}